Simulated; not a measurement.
{"material": "amorphous Al₀.₉Si₀.₁O₀.₃₄N₀.₈ on GaN", "family": "amorphous insulators on GaN and silicon carbide", "design": {"channel": "GaN", "host": "Al", "guest": "Si", "share": 0.1, "nitrogen": 0.7}, "what": "one cell of amorphous Al₀.₉Si₀.₁O₀.₃₄N₀.₈", "formula": "Al55N49O21Si6", "method": "Quenched from the melt with the learned potential PET-MAD, which also gave the vibrations, and relaxed with its cell in r²SCAN (our DFT code). The gap with vibrations is from one snapshot, so its difference from the gap at rest is noisy. A gap is at Γ. It passes over one filled level for every 20 anions, and up to as many empty ones that are spread over fewer than ten atoms. Our DFT code is version 0.2.0, and VASP is version 6.6.1, in our patched build r10. PET-MAD gives forces in two ways, as the gradient of its energy and by a quicker direct prediction, which needn't agree with it. This cell was quenched with the gradient, and the glasses in the method's own check against measurements with the direct forces. The optical permittivity is from r²SCAN in VASP.", "check_against_measurements": {"summary": "Barriers for holes were compared with 18 photoemission values from three groups, mostly of simple oxides on GaN. A change of insulator within one group's values was 0.63 eV off, against 1.03 eV for predicting no change, but among the metal oxides alone it was hardly better than predicting no change. Barriers for electrons failed the same check (1.6 eV off, no better than no change), and oxynitrides, the interface's own dipole and the other properties are unchecked.", "properties": {"barrier for holes": {"bar": "missed, with an error in a change of 0.63 eV, where 0.5 was allowed and predicting no change gives 1.03", "least_change_taken_as_resolved": "0.65 eV"}}, "failed": {"barrier for electrons": "an error in a change of 1.63 eV, against a bar of 0.50 and 1.60 for predicting no change"}}, "known_limit": "Against 12 measured cases on GaN and SiC, ten of this method's conduction edges were within about 0.8 eV, as often high as low. MgO's was about 3 eV too low, and that of an oxide of Al and Ti 1.5 eV too high. So a change in the barrier for electrons between insulators was no better than predicting none.", "caveats": ["By our own rule, a cell is partly crystallised if its cations' strongest Bragg peak is over half a perfect crystal's. Glassy ones have 0.15 to 0.4 of it, and some lie between.", "The hybrid's gaps of these glasses can miss those of real films by about 2 eV either way. Silica's is 9.9 eV against a measured 8.9 (Afanas'ev and Stesmans, 2000), and MgO's barriers on GaN are 2.3 eV for holes and 0.1 for electrons, against a measured 1.2 and 2.8 (Supardan and colleagues, 2019)."], "quench_ps": 13.8, "partly_crystallised": false, "density_g_cm3": 3.042, "optical_permittivity_zz": 3.878, "gap_ev": {"r2scan": 2.7, "hse06": 3.49, "dielectric_dependent_pbe0": 4.29, "dielectric_dependent_pbe0_with_vibrations": 4.299}, "cations": {"Al": {"anions_around": 4.036, "median_bond_angstrom": 1.873}, "Si": {"anions_around": 4.0, "median_bond_angstrom": 1.734}}, "largest_force_left_ev_angstrom": 0.051, "structure_from_learned_potential": {"lattice_angstrom": [[11.351, 0.0, 0.0], [0.0, 11.351, 0.0], [0.0, 0.0, 11.351]], "sites_fractional": [["Al", 0.1203, 0.8989, 0.2709], ["Al", 0.6285, 0.5371, 0.5643], ["Al", 0.6796, 0.7536, 0.574], ["N", 0.2273, 0.4557, 0.025], ["N", 0.0191, 0.6175, 0.0602], ["Al", 0.1606, 0.1352, 0.7704], ["Al", 0.7112, 0.5724, 0.8591], ["Al", 0.1594, 0.9615, 0.0106], ["Al", 0.2928, 0.5062, 0.544], ["O", 0.7725, 0.2474, 0.6571], ["O", 0.1884, 0.6991, 0.7375], ["Al", 0.2886, 0.9752, 0.5906], ["N", 0.8768, 0.0711, 0.9379], ["N", 0.2223, 0.8251, 0.9538], ["O", 0.6085, 0.1392, 0.5092], ["N", 0.9144, 0.4398, 0.6398], ["N", 0.0161, 0.9548, 0.3793], ["N", 0.2571, 0.6664, 0.5007], ["Al", 0.8831, 0.4155, 0.2582], ["Si", 0.3539, 0.774, 0.9194], ["Al", 0.0693, 0.3708, 0.6505], ["O", 0.51, 0.2732, 0.7108], ["Al", 0.4852, 0.7366, 0.1881], ["N", 0.1261, 0.4552, 0.7882], ["N", 0.9842, 0.6839, 0.5913], ["Al", 0.5317, 0.0045, 0.5429], ["Si", 0.3264, 0.1516, 0.9834], ["N", 0.7927, 0.7759, 0.9793], ["N", 0.2592, 0.9633, 0.2738], ["Al", 0.9455, 0.2231, 0.8849], ["N", 0.0273, 0.2292, 0.7405], ["Si", 0.9117, 0.7237, 0.7173], ["O", 0.3721, 0.2576, 0.5225], ["Al", 0.625, 0.2645, 0.6037], ["Si", 0.1044, 0.4984, 0.0965], ["Si", 0.7965, 0.3827, 0.7173], ["Al", 0.1914, 0.2246, 0.4949], ["Al", 0.4946, 0.4237, 0.7584], ["N", 0.3662, 0.6273, 0.8887], ["O", 0.6065, 0.6858, 0.8289], ["Al", 0.0175, 0.1265, 0.3476], ["Al", 0.1512, 0.8443, 0.8044], ["N", 0.2349, 0.125, 0.6249], ["N", 0.7978, 0.9394, 0.1841], ["Al", 0.7628, 0.7908, 0.1311], ["Al", 0.4722, 0.9499, 0.0573], ["N", 0.1654, 0.3933, 0.5178], ["O", 0.0569, 0.2786, 0.9782], ["O", 0.9685, 0.4906, 0.3844], ["Al", 0.4631, 0.3496, 0.4433], ["Al", 0.1388, 0.7323, 0.5922], ["Al", 0.029, 0.9864, 0.5448], ["N", 0.403, 0.0305, 0.9374], ["Al", 0.7555, 0.3608, 0.9845], ["Al", 0.9226, 0.1706, 0.6301], ["Al", 0.7049, 0.074, 0.9288], ["N", 0.5318, 0.6799, 0.5804], ["Al", 0.3822, 0.5177, 0.0047], ["O", 0.6228, 0.9875, 0.0376], ["N", 0.8751, 0.6106, 0.8206], ["Al", 0.1151, 0.4102, 0.3494], ["N", 0.4126, 0.8285, 0.786], ["N", 0.1622, 0.2216, 0.3235], ["Al", 0.2428, 0.6599, 0.3395], ["N", 0.7999, 0.2814, 0.349], ["N", 0.461, 0.5635, 0.143], ["Al", 0.015, 0.7353, 0.1683], ["N", 0.6668, 0.229, 0.9479], ["Al", 0.7508, 0.6454, 0.3205], ["Al", 0.482, 0.9713, 0.8067], ["N", 0.0448, 0.3973, 0.1924], ["Al", 0.5041, 0.2098, 0.2153], ["Al", 0.9188, 0.0073, 0.0943], ["N", 0.7381, 0.4991, 0.2587], ["N", 0.7765, 0.7886, 0.6998], ["N", 0.2793, 0.2263, 0.852], ["Al", 0.9105, 0.5588, 0.5187], ["N", 0.114, 0.0078, 0.8549], ["N", 0.6461, 0.7096, 0.2066], ["N", 0.6806, 0.4992, 0.9954], ["N", 0.2066, 0.1188, 0.0797], ["Al", 0.7186, 0.143, 0.3918], ["O", 0.7883, 0.011, 0.4158], ["N", 0.8591, 0.3636, 0.8562], ["O", 0.4465, 0.0479, 0.6696], ["N", 0.6535, 0.9711, 0.8066], ["N", 0.9019, 0.0125, 0.6658], ["O", 0.128, 0.7392, 0.2762], ["Al", 0.3998, 0.4781, 0.2654], ["Al", 0.9585, 0.9753, 0.8229], ["N", 0.6097, 0.3885, 0.5018], ["N", 0.4087, 0.9223, 0.4717], ["Al", 0.41, 0.7412, 0.4811], ["Al", 0.8029, 0.2084, 0.1994], ["Al", 0.4678, 0.6799, 0.7448], ["Si", 0.3969, 0.967, 0.3213], ["N", 0.9871, 0.811, 0.8191], ["O", 0.2332, 0.5129, 0.2813], ["Al", 0.5251, 0.2848, 0.9733], ["Al", 0.1814, 0.3509, 0.9056], ["O", 0.4459, 0.7967, 0.0379], ["O", 0.3913, 0.7171, 0.3201], ["N", 0.9542, 0.1389, 0.1915], ["O", 0.8309, 0.3326, 0.1159], ["N", 0.3755, 0.5093, 0.6872], ["Al", 0.6336, 0.5536, 0.1357], ["N", 0.7517, 0.6287, 0.4858], ["Al", 0.3725, 0.1991, 0.6743], ["Al", 0.6682, 0.3829, 0.3453], ["N", 0.0403, 0.8972, 0.1199], ["Al", 0.9337, 0.7075, 0.9409], ["Al", 0.7543, 0.9485, 0.6731], ["O", 0.4087, 0.1186, 0.3062], ["N", 0.422, 0.2266, 0.0776], ["Al", 0.6997, 0.8123, 0.8517], ["N", 0.0215, 0.1581, 0.5053], ["N", 0.6524, 0.1427, 0.2381], ["Al", 0.2596, 0.122, 0.2372], ["O", 0.6483, 0.9084, 0.5602], ["Al", 0.2512, 0.5672, 0.7882], ["Al", 0.9665, 0.4834, 0.8074], ["Al", 0.0741, 0.2384, 0.131], ["N", 0.1518, 0.8939, 0.6114], ["N", 0.5085, 0.3514, 0.2879], ["Al", 0.8694, 0.9179, 0.3263], ["N", 0.6654, 0.4692, 0.7224], ["N", 0.5011, 0.9187, 0.2233], ["O", 0.4609, 0.4098, 0.9101], ["O", 0.876, 0.7403, 0.2605], ["O", 0.3958, 0.4878, 0.4268], ["Al", 0.6475, 0.9921, 0.1924]]}, "structure_after_r2scan": {"lattice_angstrom": [[11.347, -0.022, 0.027], [-0.022, 11.672, 0.298], [0.027, 0.298, 11.033]], "sites_fractional": [["Al", 0.114, 0.8973, 0.2785], ["Al", 0.6257, 0.5375, 0.5635], ["Al", 0.6773, 0.7539, 0.571], ["N", 0.2357, 0.4516, 0.0356], ["N", 0.0348, 0.6224, 0.0637], ["Al", 0.1568, 0.1339, 0.7722], ["Al", 0.7131, 0.5717, 0.8522], ["Al", 0.1612, 0.9509, 0.0092], ["Al", 0.2843, 0.5007, 0.536], ["O", 0.7732, 0.2543, 0.6563], ["O", 0.187, 0.6949, 0.74], ["Al", 0.2954, 0.9724, 0.6], ["N", 0.8795, 0.0741, 0.9428], ["N", 0.2264, 0.8209, 0.9503], ["O", 0.6027, 0.1432, 0.5154], ["N", 0.9155, 0.4472, 0.6415], ["N", 0.0169, 0.9583, 0.3917], ["N", 0.2559, 0.6606, 0.4988], ["Al", 0.8723, 0.4175, 0.2565], ["Si", 0.357, 0.774, 0.9138], ["Al", 0.0675, 0.3735, 0.6544], ["O", 0.5052, 0.2697, 0.7144], ["Al", 0.4881, 0.7366, 0.1855], ["N", 0.1257, 0.4539, 0.7928], ["N", 0.9855, 0.6881, 0.587], ["Al", 0.5293, 0.0038, 0.5386], ["Si", 0.3318, 0.1387, 0.9771], ["N", 0.804, 0.7863, 0.9815], ["N", 0.2574, 0.9501, 0.2808], ["Al", 0.9508, 0.2256, 0.8949], ["N", 0.0272, 0.2319, 0.7427], ["Si", 0.9148, 0.7295, 0.7141], ["O", 0.3587, 0.2612, 0.5214], ["Al", 0.6221, 0.2648, 0.6071], ["Si", 0.1208, 0.5089, 0.1187], ["Si", 0.7985, 0.3832, 0.718], ["Al", 0.1885, 0.2257, 0.4861], ["Al", 0.4876, 0.4183, 0.7525], ["N", 0.3755, 0.6299, 0.8768], ["O", 0.6205, 0.6934, 0.8268], ["Al", 0.0248, 0.1213, 0.3495], ["Al", 0.1498, 0.8423, 0.7989], ["N", 0.23, 0.117, 0.6227], ["N", 0.7974, 0.9344, 0.2054], ["Al", 0.7699, 0.7934, 0.1378], ["Al", 0.4796, 0.948, 0.0525], ["N", 0.1555, 0.3945, 0.5088], ["O", 0.065, 0.2732, 0.9937], ["O", 0.9495, 0.5067, 0.385], ["Al", 0.4531, 0.3512, 0.4417], ["Al", 0.1408, 0.7323, 0.5899], ["Al", 0.0421, 0.9937, 0.5578], ["N", 0.4219, 0.0353, 0.9254], ["Al", 0.7514, 0.3612, 0.9836], ["Al", 0.9259, 0.1719, 0.631], ["Al", 0.7095, 0.0771, 0.9238], ["N", 0.5297, 0.6762, 0.5829], ["Al", 0.3882, 0.5166, 0.9976], ["O", 0.6326, 0.9859, 0.0377], ["N", 0.8756, 0.6137, 0.8212], ["Al", 0.0898, 0.4439, 0.3588], ["N", 0.4214, 0.8348, 0.779], ["N", 0.1646, 0.2022, 0.3035], ["Al", 0.2427, 0.6682, 0.3324], ["N", 0.79, 0.285, 0.3522], ["N", 0.4629, 0.5673, 0.1363], ["Al", 0.015, 0.7358, 0.1708], ["N", 0.6689, 0.2286, 0.9486], ["Al", 0.752, 0.6395, 0.3165], ["Al", 0.4944, 0.9723, 0.7988], ["N", 0.0376, 0.4018, 0.2053], ["Al", 0.5017, 0.2001, 0.219], ["Al", 0.9199, 0.0091, 0.1029], ["N", 0.7295, 0.499, 0.2585], ["N", 0.7829, 0.7968, 0.6876], ["N", 0.2789, 0.2239, 0.847], ["Al", 0.9039, 0.5704, 0.5226], ["N", 0.1135, 0.0015, 0.8519], ["N", 0.6458, 0.7084, 0.2023], ["N", 0.6813, 0.4982, 0.993], ["N", 0.2214, 0.0867, 0.0686], ["Al", 0.7145, 0.1503, 0.4001], ["O", 0.7936, 0.0309, 0.4491], ["N", 0.8629, 0.3636, 0.8599], ["O", 0.4428, 0.0499, 0.6625], ["N", 0.6645, 0.9759, 0.7956], ["N", 0.9096, 0.0164, 0.6702], ["O", 0.1182, 0.7447, 0.2901], ["Al", 0.4044, 0.4648, 0.2462], ["Al", 0.9574, 0.9726, 0.8303], ["N", 0.5969, 0.3931, 0.5029], ["N", 0.4087, 0.9132, 0.4779], ["Al", 0.4065, 0.7406, 0.484], ["Al", 0.7991, 0.2113, 0.2023], ["Al", 0.4814, 0.693, 0.7493], ["Si", 0.3953, 0.9565, 0.3233], ["N", 0.9881, 0.811, 0.817], ["O", 0.1991, 0.5389, 0.259], ["Al", 0.5225, 0.2749, 0.9668], ["Al", 0.187, 0.3484, 0.9148], ["O", 0.4506, 0.7983, 0.0324], ["O", 0.3919, 0.7191, 0.3175], ["N", 0.9456, 0.1384, 0.2], ["O", 0.8293, 0.336, 0.1178], ["N", 0.3628, 0.4888, 0.6796], ["Al", 0.6346, 0.5596, 0.1297], ["N", 0.747, 0.6309, 0.4871], ["Al", 0.3648, 0.1969, 0.6779], ["Al", 0.6595, 0.3821, 0.3445], ["N", 0.0387, 0.8977, 0.1236], ["Al", 0.9374, 0.7041, 0.9435], ["Al", 0.7625, 0.9536, 0.6505], ["O", 0.4075, 0.1041, 0.3097], ["N", 0.4207, 0.2143, 0.0764], ["Al", 0.7125, 0.8187, 0.8478], ["N", 0.0259, 0.1638, 0.5034], ["N", 0.6529, 0.1363, 0.2438], ["Al", 0.2611, 0.1033, 0.2265], ["O", 0.6424, 0.9048, 0.55], ["Al", 0.2542, 0.5645, 0.7806], ["Al", 0.9664, 0.488, 0.809], ["Al", 0.0682, 0.2513, 0.1573], ["N", 0.1591, 0.8885, 0.6164], ["N", 0.5052, 0.3415, 0.2837], ["Al", 0.8658, 0.947, 0.35], ["N", 0.6663, 0.4681, 0.7219], ["N", 0.5017, 0.9159, 0.2228], ["O", 0.4616, 0.4061, 0.9106], ["O", 0.8743, 0.718, 0.2438], ["O", 0.3733, 0.4783, 0.4028], ["Al", 0.6481, 0.9904, 0.1968]]}, "run_times": ["r²SCAN and HSE06 on the channel's crystal in our DFT code (4 atoms): 11 s on 16 vCPUs (Intel Xeon).", "melt and quench of the insulator on the channel with PET-MAD, 10 runs (325 atoms): 1,555 to 1,961 s each on 16 vCPUs (AMD EPYC).", "r²SCAN relaxation of the stack in our DFT code, 10 runs (415 atoms): 449 to 1,311 s each on 16 vCPUs (Intel Xeon).", "melt, quench and vibrations of the glass with PET-MAD, on its energy's gradient, 6 runs (131 atoms): 4,932 to 5,283 s each on 4 vCPUs (AMD EPYC).", "r²SCAN relaxation of the glass in our DFT code, 6 runs (131 atoms): 84 to 414 s each on 16 vCPUs (AMD EPYC, Intel Xeon).", "levels of the glass in our DFT code, once with HSE06 and twice with dielectric-dependent PBE0, 6 runs (131 atoms): 136 to 345 s each on 16 vCPUs (AMD EPYC, Intel Xeon)."]}